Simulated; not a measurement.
{"formula": "CaMgBi2", "space_group": "P4/nmm", "property": "plasma frequency and Fermi velocity", "method": {"name": "r²SCAN+rVV10", "program": "The DFT code and BoltzTraP2 26.3.1", "known_error": "In our tests on 28 metals, its plasma frequencies missed the measured ones by 13% in the median and were mostly too high, most of all in the magnets Fe and FeSn, at 1.7 and 2.6 times the measured."}, "notes": ["BoltzTraP2 interpolated the bands from 10800 irreducible k-points. The sums over the Fermi surface are at 300 K, without spin–orbit coupling. The plasma frequency is Drude's, unscreened. All electrons are taken to have one mean free path λ, which isn't calculated. Correlations that make electrons heavier are left out."], "caution": "Some of these results are doubtful; see the notes after them.", "structure": {"origin_choice": 2, "cell": {"a": 4.533, "c": 11.447}, "sites": [["Ca", "2c", 0.25, 0.25, 0.2796], ["Mg", "2a", 0.75, 0.25, 0], ["Bi", "2b", 0.75, 0.25, 0.5], ["Bi", "2c", 0.25, 0.25, 0.8328]], "relaxed_in": "r²SCAN+rVV10", "starting_structure": "a calculated one from the Alexandria database"}, "values": {"plasma_frequency_eV": 4.76, "rms_fermi_velocity_1e5_m_per_s": 9.71, "resistivity_times_mean_free_path_1e-16_ohm_m2": 31.7, "lowest_plasma_frequency_eV": 0.52, "highest_plasma_frequency_eV": 5.82, "resistivity_times_mean_free_path_along_best_axis_1e-16_ohm_m2": 21.9, "resistivity_times_mean_free_path_along_worst_axis_1e-16_ohm_m2": 314}, "ground_state": {"method": "r²SCAN+rVV10", "program": "dft", "energy_above_hull_meV_per_atom": 33, "magnetic_order": "none"}, "notes_on_the_results": {"notes": ["The plasma frequency is 5.82 eV in the ab plane and 0.52 along c, with a root mean square of 4.76. On their own k-mesh, these sums have 0.27 states per eV and atom at the Fermi level.", "The resistivity times λ is 21.9 × 10⁻¹⁶ Ω m² in the ab plane and 314 along c, with a harmonic mean of 31.7.", "These figures aren't quite converged: between the two densest k-meshes that were used, the lowest, the middle and the highest plasma frequency differ by 0.00, 0.20 and 0.20 eV, and their root mean square by 3%."]}, "run_times": {"this_property": ["r²SCAN+rVV10 single point with band energies (8 atoms, 196 k-points, bands at 42 k-points): 15 s on 4 vCPUs (AMD EPYC).", "r²SCAN+rVV10 single point with band energies, 16 runs (8 atoms, 196 k-points): from 8 s (bands at 93 k-points) to 52 s (bands at 1,964 k-points) on 16 vCPUs, summing to 7.0 min.", "BoltzTraP2, band interpolation and Boltzmann transport, 5 runs (8 atoms, 4 bands): from 5 s (42 irreducible k-points) to 19 s (1,440 irreducible k-points) on 4 vCPUs (AMD EPYC), summing to 47 s.", "BoltzTraP2, band interpolation and Boltzmann transport, 2 runs (8 atoms, 4 bands): 93 s (3,927 irreducible k-points) and 11 min (10,800 irreducible k-points) on 32 vCPUs (AMD EPYC).", "Together these used 8.4 vCPU-hours."]}}